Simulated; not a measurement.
{"formula": "Ba3Pd3Sn", "space_group": "Cmcm", "property": "Bader charges", "method": {"name": "r²SCAN, with Bader's analysis of the density", "program": "our DFT code", "known_error": "In our tests on over 100 crystals, our DFT code's and VASP's mean charges of an element differed by 0.01 e in the median, and by about 0.3 e at most, in perchlorates, where our DFT code's match a calculation with all the electrons."}, "notes": ["Sites are numbered by element in the order of the structure's list, and are given only where an element's atoms differ by 0.05 e or more.", "A Bader charge is not an oxidation state: in a salt it's usually smaller, and in an alloy it also counts how the atoms share the space.", "Our own script averages the atoms' charges, and gives any maximum of the density on a bond between two like atoms of a non-metal or metalloid to those atoms.", "Electrons between the atoms, as in an electride, count as an atom's unless the density has a maximum there.", "The values leave out spin–orbit coupling."], "structure": {"cell": {"a": 4.619, "b": 11.719, "c": 15.063}, "sites": [["Ba", "4c", 0, 0.0019, 0.25], ["Ba", "8f", 0, 0.2804, 0.6033], ["Pd", "4c", 0, 0.3135, 0.25], ["Pd", "8f", 0, 0.433, 0.087], ["Sn", "4a", 0, 0, 0]], "relaxed_in": "r²SCAN", "starting_structure": "a calculated one from the Alexandria database"}, "values": {"mean_charges_e": {"Ba": 1.15, "Pd": -0.99, "Sn": -0.49}, "charges_of_unlike_sites_e": {"Pd1": -1.16, "Pd2": -0.9}, "mean_basin_volumes_Å3": {"Ba": 29.0, "Pd": 28.2, "Sn": 32.2}}, "ground_state": {"method": "r²SCAN", "program": "our DFT code", "energy_above_hull_meV_per_atom": 65, "magnetic_order": "none"}, "run_times": {"this_property": ["Our DFT code, r²SCAN single point with Bader charges (14 atoms, 288 k-points): 28 s on 16 vCPUs (AMD EPYC)."]}}